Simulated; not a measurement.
{"formula": "Nd2Te3", "space_group": "Pnma", "property": "relaxed structure and ground state", "method": {"name": "LAK", "program": "VASP 6.6.1", "in_general": "The crystal is relaxed with density functional theory in VASP, a plane-wave PAW code, using LAK, a meta-GGA functional, with spin. DFT starts from a learned potential's guess (PET-MAD or PET-OMat) where that lies near the starting structure, and from the starting structure too where the guess goes far. A few collinear magnetic orders are tried wherever a moment survives, and the relaxation keeps the starting symmetry unless such an order lowers it. All this is at 0 K, for perfectly ordered crystals, without zero-point energy, spin–orbit coupling, a Hubbard U or long-range dispersion forces. VASP gives the energies, forces and stresses, and our own optimiser moves the atoms and the cell, with the stress corrected for the finite cutoff.", "caveats": ["Holding 4f in the core can leave false steps in formation energy against La and Lu, which keep it in the valence. We haven't measured them in LAK. A frozen 4f shell overstates the lanthanides' contraction. In our r²SCAN tests against measured cells, insulators' volumes were typically 2% too large with Pr or Nd and 1 to 2% too small with Dy to Tm, against 0.5% too large with Y, La or Lu.", "Spin–orbit coupling, which is left out, may narrow or close this gap. In our tests on 257 tellurides, pooled over methods from PBE and r²SCAN to hybrids and G₀W₀, it took 0.2 eV off the gap in the median, and up to 0.6.", "Our PAW files hold the 4f electrons of Nd in the core, as those of a trivalent ion, so its 4f moments and levels are left out unless a method treats that shell by name."]}, "notes": ["Nd is calculated as trivalent, with its 4f electrons held in the core, so their moment and levels are left out.", "Holding 4f in the core can leave false steps in formation energy against La and Lu, which keep it in the valence. We haven't measured them in LAK. A frozen 4f shell overstates the lanthanides' contraction. In our r²SCAN tests against measured cells, insulators' volumes were typically 2% too large with Pr or Nd and 1 to 2% too small with Dy to Tm, against 0.5% too large with Y, La or Lu."], "structure": {"cell": {"a": 12.547, "b": 4.504, "c": 12.352}, "sites": [["Nd", "4c", 0.0156, 0.25, 0.1877], ["Nd", "4c", 0.1951, 0.25, 0.4996], ["Te", "4c", 0.1183, 0.25, 0.9451], ["Te", "4c", 0.275, 0.25, 0.1942], ["Te", "4c", 0.4571, 0.25, 0.8754]], "relaxed_in": "LAK", "starting_structure": "a measured one from the Crystallography Open Database", "before_relaxation": {"space_group": "Pnma", "cell": {"a": 12.186, "b": 4.387, "c": 11.869}, "sites": [["Nd", "4c", 0.0153, 0.25, 0.1876], ["Nd", "4c", 0.196, 0.25, 0.4993], ["Te", "4c", 0.1196, 0.25, 0.9431], ["Te", "4c", 0.274, 0.25, 0.2], ["Te", "4c", 0.4562, 0.25, 0.8764]]}}, "values": {"volume_Å3_per_atom": 34.9, "density_g_per_cm3": 6.39, "formation_energy_eV_per_atom": -1.577, "band_gap_eV": 0.46, "least_direct_gap_eV": 0.46, "magnetic_order_without_4f_moments": "none"}, "measured": ["Measured at 153 K: a = 12.186 Å, b = 4.387 Å and c = 11.869 Å (Ijjaali and Ibers, Acta Crystallographica C, 2002; COD 2012921). The relaxed volume is 10.0% larger. In the measured cell, the relaxed fractional coordinates put every atom within 0.07 Å of its measured place."], "notes_on_the_results": {"notes": ["Relaxed Nd₂Te₃: space group Pnma, 20 atoms in the primitive cell, 34.90 Å³ per atom, 6.39 g/cm³", "Neighbours: Nd1 has 7 Te (4 at 3.25, 2 at 3.26 and 1 at 3.35 Å). Nd2 has 8 Te (7 at 3.32 to 3.36 and 1 at 3.90 Å). Te1 has 5 Nd (2 at 3.25, 1 at 3.26 and 2 at 3.32 Å). Te2 has 5 Nd (4 at 3.26 to 3.35 and 1 at 3.90 Å). Te3 has 5 Nd (2 at 3.25, 2 at 3.33 and 1 at 3.36 Å).", "Formation energy: −1.577 eV per atom, from double hcp Nd (space group P6_3/mmc, with weak antiferromagnetic 5d moments in LAK) and trigonal Te (space group P3_121).", "Magnetism: no moments survive from a start with parallel spins. Nd's 4f moment is left out, since its 4f electrons are held in the core.", "Band gap (LAK): 0.46 eV, direct, at Γ. Spin–orbit coupling, which is left out, may narrow or close this gap. In our tests on 257 tellurides, pooled over methods from PBE and r²SCAN to hybrids and G₀W₀, it took 0.2 eV off the gap in the median, and up to 0.6."]}, "run_times": {"this_calculation": ["The learned potential PET-OMat, first guess at the structure, which DFT may not use (20 atoms): 19 s on 4 vCPUs (Intel Xeon).", "VASP, LAK single point (20 atoms, 12 k-points, spin-polarised, light settings): 8.0 min on 4 vCPUs (AMD EPYC).", "VASP, LAK single point (20 atoms, 32 k-points): 4.8 min on 16 vCPUs (AMD EPYC).", "The learned potential PET-OMat, finite-difference Hessian to precondition DFT's relaxation (20 atoms): 12 s on 4 vCPUs (Intel Xeon).", "VASP, LAK relaxation (20 atoms, 20 k-points, 5 steps): 7.0 min on 16 vCPUs (Intel Xeon).", "VASP, LAK single point with band energies (20 atoms, 32 k-points, bands at 74 k-points): 25 min on 16 vCPUs (AMD EPYC).", "Together these used 10 vCPU-hours."]}}